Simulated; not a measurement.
{"guest": "H", "face": "Ir(100)", "about": "H on the face and between the atoms under it. That bears on whether it gathers at the face of a growing film of Ir, or is buried in it. The real clean face rebuilds into a denser layer, for which this cell has no room.", "coverage": "1 H atom in the cell, or 1.7 on each nm²", "method": "Plane-wave PAW DFT in VASP 6.6.1, with its usual datasets at 450 eV. rev-vdW-DF2 made the structures, from the proposals of the learned potential PET-MAD. RPBE, BEEF-vdW and r²SCAN+rVV10 are single points on those, with all lengths scaled to each one's own lattice. The face is an ideal one, in a small cell with no other defect, and energies are electronic unless they say otherwise. The slab is Ir48, 9.6 Å thick with its lowest 16 atoms held, in a cell of 0.60 nm² by 23.2 Å. Its k-mesh is 3×3 for structures and 5×5 for energies, which are extrapolated from a Gaussian smearing of 0.2 eV, and have a dipole correction. The slab's runs have no spin, and each state was tested for a magnet from one start in rev-vdW-DF2. Against rev-vdW-DF2's, lengths are +0.7% in RPBE, +0.6% in BEEF-vdW, -0.4% in r²SCAN+rVV10. A depth is measured from the surface that a ball of radius 4 Å traces as it rolls over the film's nuclei. An atom is on the face where that is negative, shallow down to 2.15 Å, and deep from there to 4.3 Å.", "search": "PET-MAD relaxed 89 starts of the atom, on the face and under it, and found 7 minima that leave the other atoms on their sites. DFT relaxed the lowest few of each zone, and also started in up to three shallow holes where PET-MAD has no minimum. A zone's state is the lowest that ended there. Any structure in which whole planes of the film had slid was set aside, even if lower, since these values are for the unfaulted film. PET-MAD then tried 3 bands between near minima, and 48 pushes of the atom. A top is the highest saddle that DFT converged on the lowest route that was found between two states, and was followed down on both sides. A route may begin at any site on the face whose depth is less than −0.8 Å, since moves along the face are taken to be easier. A lower state or route may exist, and a hop this near the face needn't have the bulk's barrier.", "known_errors": ["Our check against measurements, mostly quoted ones, had only lone atoms in pure metals, with no halogen and only two on a lattice site. It added the interstitials' zero-point energies. For the deepest H's energy against the enthalpy of solution in the bulk, in 14 cases (H), rev-vdW-DF2 was off by a mean 0.11 eV (24% of their mean size), and by 21% in the changes between them, which met our mark. The first figure is 42% in RPBE, 52% in BEEF-vdW and 23% in r²SCAN+rVV10. For the face's state against the deepest, beside the enthalpy of segregation, in 15 cases (C, S, Si and H), rev-vdW-DF2 was off by a mean 0.29 eV (23% of their mean size), and by 56% in the changes between them, which missed our mark. The first figure is 25% in RPBE, 25% in BEEF-vdW and 30% in r²SCAN+rVV10. Those on a lattice site were off by 0.70 eV (50%) and 0.75 eV (79%), against measurements that we had marked beforehand as weak.", "For the barriers against measured ones, most of which are of diffusion in the bulk and were set beside the inner hop's, in 15 cases (C, H, N and O), rev-vdW-DF2 was off by a mean 0.24 eV (18% of their mean size), and by 34% in the changes between them, which missed our mark. The first figure is 17% in RPBE, 19% in BEEF-vdW and 19% in r²SCAN+rVV10.", "In random samples, the differences between a case's states and tops moved by a mean 0.01 eV (1% of their mean size) and at most 0.10 eV, in 174 cases, with two more k-points each way in rev-vdW-DF2. Lone atoms' formation energies then moved by a mean 0.01 eV (1% of their mean size) and at most 0.14 eV, in 171 cases. The Bader charges' grid wasn't tested.", "Our DFT code, a second code with its own datasets, differed on the energies between states and tops by a mean 0.02 eV (1% of their mean size) and at most 0.14 eV, in 122 cases, and in r²SCAN+rVV10 by a mean 0.02 eV (1% of their mean size) and at most 0.15 eV, in 122 cases. It didn't repeat the formation energies.", "On lattice sites, a larger slab moved those differences in rev-vdW-DF2 by a mean 0.11 eV (13% of their mean size) and at most 0.53 eV, in 18 cases, and the formation energies by a mean 0.09 eV (5% of their mean size) and at most 0.59 eV, in 20 cases.", "Between the atoms, a larger slab moved those differences in rev-vdW-DF2 by a mean 0.08 eV (4% of their mean size) and at most 0.37 eV, in 9 cases, and the formation energies by a mean 0.05 eV (4% of their mean size) and at most 0.20 eV, in 9 cases.", "With three times the starts, on the same potential, 1 of 119 states and 1 of 15 tops were new or over 0.05 eV lower."], "states": {"on the face": {"formation_energy_eV": {"from": "½ H2, in the gas", "rev-vdW-DF2": -0.65, "RPBE": -0.51, "BEEF-vdW": -0.45, "r²SCAN+rVV10": -0.78, "range": "0.33 eV, 55% of their mean size", "signs": "agree"}, "in_rev-vdW-DF2": {"depth_Å": -1.4, "height_over_the_clean_face's_outermost_atoms_Å": 1.2, "nearest_neighbours_Å": {"Ir": [1.81, 1.81]}, "bader_charge_e": -0.12, "largest_move_of_a_film_atom_Å": 0.03, "strain_energy_of_the_film_without_its_guests_on_the_structures_mesh_eV": 0.01, "wavenumbers_cm-1": "421 884 1368", "it_and_its_neighbours_Å": "H 0.00 0.00 1.20; Ir -0.97 -0.97 0.03; Ir 0.97 0.97 0.03"}}, "shallow": {"formation_energy_eV": {"from": "½ H2, in the gas", "rev-vdW-DF2": 1.1, "RPBE": 1.17, "BEEF-vdW": 1.22, "r²SCAN+rVV10": 1.08, "range": "0.14 eV, 12% of their mean size", "signs": "agree"}, "energy_over_that_on_the_face_eV": {"rev-vdW-DF2": 1.75, "RPBE": 1.68, "BEEF-vdW": 1.67, "r²SCAN+rVV10": 1.86, "range": "0.19 eV, 11% of their mean size", "signs": "agree"}, "in_rev-vdW-DF2": {"depth_Å": 1.56, "height_over_the_clean_face's_outermost_atoms_Å": -1.62, "nearest_neighbours_Å": {"Ir": [1.72, 1.98, 1.98, 1.99, 2.0, 2.17]}, "bader_charge_e": 0.03, "largest_move_of_a_film_atom_Å": 0.1, "strain_energy_of_the_film_without_its_guests_on_the_structures_mesh_eV": 0.2, "wavenumbers_cm-1": "505 510 936", "it_and_its_neighbours_Å": "H 0.00 0.00 -1.62; Ir 0.01 0.01 0.10; Ir 0.01 -1.97 -1.82; Ir -1.97 0.01 -1.82; Ir 1.98 0.01 -1.82; Ir 0.01 1.99 -1.82; Ir 0.01 0.01 -3.78"}}, "deep": {"formation_energy_eV": {"from": "½ H2, in the gas", "rev-vdW-DF2": 0.95, "RPBE": 1.03, "BEEF-vdW": 1.08, "r²SCAN+rVV10": 0.93, "range": "0.15 eV, 15% of their mean size", "signs": "agree"}, "energy_over_that_on_the_face_eV": {"rev-vdW-DF2": 1.6, "RPBE": 1.54, "BEEF-vdW": 1.54, "r²SCAN+rVV10": 1.71, "range": "0.17 eV, 11% of their mean size", "signs": "agree"}, "in_rev-vdW-DF2": {"depth_Å": 3.22, "height_over_the_clean_face's_outermost_atoms_Å": -3.67, "nearest_neighbours_Å": {"Ir": [1.92, 1.97, 1.97, 1.97, 1.98, 2.07]}, "bader_charge_e": 0.01, "largest_move_of_a_film_atom_Å": 0.09, "strain_energy_of_the_film_without_its_guests_on_the_structures_mesh_eV": 0.14, "wavenumbers_cm-1": "363 399 433", "it_and_its_neighbours_Å": "H 0.00 0.00 -3.67; Ir 0.00 0.00 -1.74; Ir 1.97 0.00 -3.76; Ir 0.00 1.97 -3.76; Ir 0.00 -1.97 -3.76; Ir -1.97 0.00 -3.76; Ir 0.00 0.00 -5.74"}}}, "barriers": {"rates": "By transition-state theory for one atom, at kT/h over the highest in free energy of the top and the two states, with no tunnelling or count of equivalent paths. Only that atom vibrates, harmonically and as in rev-vdW-DF2, with modes under 50 cm⁻¹ raised to that. At a top it has the two modes across its own motion.", "°C": [200, 300, 400], "from the face to the shallow state": {"route": "PET-MAD's route has 1 saddle.", "inward": {"barrier_eV": {"rev-vdW-DF2": 2.0, "RPBE": 1.92, "BEEF-vdW": 1.9, "r²SCAN+rVV10": 2.11, "range": "0.21 eV, 11% of their mean size"}, "rev-vdW-DF2_zero_point_change_to_the_top_eV": 0.02, "rev-vdW-DF2_prefactor_at_300_°C_per_s": "7.1e+12", "log10_rate_constant_per_s": {"rev-vdW-DF2": [-8.7, -4.9, -2.2], "RPBE": [-7.8, -4.2, -1.6], "BEEF-vdW": [-7.5, -4.0, -1.5], "r²SCAN+rVV10": [-9.8, -5.8, -3.0], "range": [2.3, 1.8, 1.5]}}, "outward": {"barrier_eV": {"rev-vdW-DF2": 0.25, "RPBE": 0.24, "BEEF-vdW": 0.22, "r²SCAN+rVV10": 0.25, "range": "0.03 eV, 12% of their mean size"}, "rev-vdW-DF2_zero_point_change_to_the_top_eV": 0.06, "rev-vdW-DF2_prefactor_at_300_°C_per_s": "5.9e+12", "log10_rate_constant_per_s": {"rev-vdW-DF2": [9.4, 10.0, 10.4], "RPBE": [9.6, 10.1, 10.5], "BEEF-vdW": [9.7, 10.2, 10.6], "r²SCAN+rVV10": [9.5, 10.1, 10.5], "range": [0.3, 0.2, 0.2]}}, "top_in_rev-vdW-DF2": {"depth_Å": 0.88, "height_over_the_clean_face's_outermost_atoms_Å": -1.01, "nearest_neighbours_Å": {"Ir": [1.65, 1.77, 1.77]}, "bader_charge_e": -0.06, "largest_move_of_a_film_atom_Å": 0.36, "strain_energy_of_the_film_without_its_guests_on_the_structures_mesh_eV": 0.69, "wavenumbers_cm-1": "1251 1706", "it_and_its_neighbours_Å": "H 0.00 0.00 -1.01; Ir -0.73 0.73 0.27; Ir -0.58 -1.45 -1.85; Ir 1.45 0.59 -1.85"}, "minima_on_its_two_sides_in_rev-vdW-DF2": {"outer": {"is": "on the face", "depth_Å": -1.41, "eV_against_the_top_on_the_structures_mesh": -2.0}, "inner": {"is": "shallow", "depth_Å": 1.58, "eV_against_the_top_on_the_structures_mesh": -0.23}}}, "from the shallow state to the deep state": {"route": "PET-MAD's route has 2 saddles, of which DFT tried the highest 2.", "inward": {"barrier_eV": {"rev-vdW-DF2": 0.28, "RPBE": 0.26, "BEEF-vdW": 0.26, "r²SCAN+rVV10": 0.27, "range": "0.02 eV, 7% of their mean size"}, "rev-vdW-DF2_zero_point_change_to_the_top_eV": 0.08, "rev-vdW-DF2_prefactor_at_300_°C_per_s": "5.8e+12", "log10_rate_constant_per_s": {"rev-vdW-DF2": [8.9, 9.6, 10.0], "RPBE": [9.1, 9.7, 10.2], "BEEF-vdW": [9.1, 9.7, 10.2], "r²SCAN+rVV10": [9.0, 9.7, 10.1], "range": [0.2, 0.1, 0.2]}}, "outward": {"barrier_eV": {"rev-vdW-DF2": 0.43, "RPBE": 0.41, "BEEF-vdW": 0.4, "r²SCAN+rVV10": 0.43, "range": "0.03 eV, 7% of their mean size"}, "rev-vdW-DF2_zero_point_change_to_the_top_eV": 0.13, "rev-vdW-DF2_prefactor_at_300_°C_per_s": "3.1e+12", "log10_rate_constant_per_s": {"rev-vdW-DF2": [6.6, 7.6, 8.3], "RPBE": [6.8, 7.7, 8.4], "BEEF-vdW": [6.9, 7.9, 8.5], "r²SCAN+rVV10": [6.6, 7.6, 8.3], "range": [0.3, 0.3, 0.2]}}, "top_in_rev-vdW-DF2": {"depth_Å": 2.2, "height_over_the_clean_face's_outermost_atoms_Å": -2.48, "nearest_neighbours_Å": {"Ir": [1.69, 1.72, 1.72]}, "bader_charge_e": -0.1, "largest_move_of_a_film_atom_Å": 0.15, "strain_energy_of_the_film_without_its_guests_on_the_structures_mesh_eV": 0.4, "wavenumbers_cm-1": "1592 1700", "it_and_its_neighbours_Å": "H 0.00 0.00 -2.48; Ir 0.69 0.69 -3.85; Ir 0.68 -1.39 -1.74; Ir -1.39 0.68 -1.74"}, "minima_on_its_two_sides_in_rev-vdW-DF2": {"outer": {"is": "shallow", "depth_Å": 1.83, "eV_against_the_top_on_the_structures_mesh": -0.26}, "inner": {"is": "deep", "depth_Å": 2.5, "eV_against_the_top_on_the_structures_mesh": -0.15}}}}, "doubts": ["Some of these results are doubtful; see the notes after them."], "notes_on_the_results": {"doubts": ["The state on the face wasn't fully relaxed, and has a force of 0.03 eV/Å."]}, "run_times": ["rev-vdW-DF2 single points on a crystal at several volumes in VASP (1 atoms): 359 s on 16 vCPUs (AMD EPYC).", "RPBE single points on a crystal at several volumes in VASP (1 atoms): 35 s on 16 vCPUs (AMD EPYC).", "BEEF-vdW single points on a crystal at several volumes in VASP (1 atoms): 226 s on 16 vCPUs (Intel Xeon).", "r²SCAN+rVV10 single points on a crystal at several volumes in VASP (1 atoms): 80 s on 16 vCPUs (AMD EPYC).", "a search with the learned potential PET-MAD, 6 runs (48 to 49 atoms): 17 to 372 s each on 16 vCPUs (AMD EPYC, Intel Xeon).", "rev-vdW-DF2 relaxation of a slab in VASP, with the learned potential PET-MAD choosing the steps, 9 runs (48 to 49 atoms): 438 to 837 s each on 16 vCPUs (AMD EPYC).", "rev-vdW-DF2 single point on a slab in VASP, with Bader's charges by critic2, 8 runs (48 to 49 atoms): 313 to 793 s each on 16 vCPUs (AMD EPYC, Intel Xeon).", "RPBE, BEEF-vdW and r²SCAN+rVV10 single points on a slab in VASP, 6 runs (48 to 49 atoms): 1,461 to 3,944 s each on 16 vCPUs (AMD EPYC, Intel Xeon).", "rev-vdW-DF2 test for spin in VASP (48 atoms): 1,022 s on 16 vCPUs (AMD EPYC).", "rev-vdW-DF2 test for spin, force constants of a guest, and single point without it in VASP, 5 runs (49 atoms): 1,051 to 1,700 s each on 16 vCPUs (AMD EPYC, Intel Xeon).", "rev-vdW-DF2 search for a saddle in VASP, with the learned potential PET-MAD choosing the steps, 3 runs (49 atoms): 468 to 1,011 s each on 16 vCPUs (AMD EPYC, Intel Xeon).", "rev-vdW-DF2 relaxations from a saddle's two sides in VASP, with the learned potential PET-MAD choosing the steps, 2 runs (49 atoms): 1,090 to 1,556 s each on 16 vCPUs (AMD EPYC).", "rev-vdW-DF2 band between two minima in VASP, with the learned potential PET-MAD choosing the steps (49 atoms): 4,715 s on 32 vCPUs (AMD EPYC).", "rev-vdW-DF2 relaxation of a molecule, and its single points in four functionals, in VASP (2 atoms): 132 s on 16 vCPUs (AMD EPYC)."]}